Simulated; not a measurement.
{"formula": "Ba2YBiO6", "space_group": "R-3", "property": "lattice thermal conductivity", "of": {"temperature_K": 300}, "method": {"name": "the phonons' Boltzmann equation with three-phonon, four-phonon and isotope scattering, and wave-like tunnelling between branches, on forces from r²SCAN", "program": "The DFT code, phono3py 4.13 and FourPhonon 1.3, with our own scripts for the force constants", "known_error": "In our test of r²SCAN near 300 K on 7 crystals with such strongly damped phonons, it was typically a factor of 1.4 from the measured value, and mostly too low. Our tests had no runs at half the displacements."}, "notes": ["The crystal is taken as perfectly ordered, and any mixing of its elements on one kind of site, as in a solid solution, would usually lower the conductivity, and greatly if their masses differ widely.", "The conductivity is a mean over directions, for the perfect lattice as it is at 0 K, whether or not that survives to this temperature.", "The force constants were fitted to the forces in 142 randomly displaced supercells, with Born charges found by perturbation theory with r²SCAN.", "The strongest bonds set the cubic forces' share, which says little of a loosely held atom.", "The carriers' medians are weighted by the heat that each mode carries, and that of the free path needn't be the product of the other two. These medians follow whichever modes still carry the heat, so more scattering can raise them.", "Branches are counted from the lowest at each wavevector.", "The phonons' mesh has 1,215 wavevectors, and a listed mode's share of the heat is that of all its equivalent wavevectors together. The modes nearest Γ also stand for the longer waves that the mesh misses, so their shares, and those of the lowest frequencies, depend on the mesh. The four-phonon rates are sampled at random, so the lifetime and share of a mode that is scattered mostly that way can be far off.", "Tunnelling between branches is in the conductivity, and is left out of the shares of the heat and of the medians.", "Wavevectors q are in the reciprocal axes of the conventional cell.", "The vibrations are calculated without spin–orbit coupling, which can shift them with such heavy atoms.", "The remaining notes are on the crystal's structure and ground state.", "The gap in r²SCAN is typically 20 to 30% too narrow, by our tests."], "caution": "Some of these results are doubtful; see the notes after them.", "structure": {"cell": {"a": 6.09, "c": 14.818}, "sites": [["Ba", "6c", 0, 0, 0.2505], ["Y", "3a", 0, 0, 0], ["Bi", "3b", 0, 0, 0.5], ["O", "18f", 0.011, 0.4622, 0.2479]], "relaxed_in": "r²SCAN", "starting_structure": "a calculated one from the Alexandria database"}, "values": {"conductivity_W_per_m_K": 1.4, "conductivity_by_axis_W_per_m_K": {"a": 1.3, "b": 1.3, "c": 1.6}, "isotopically_pure_conductivity_W_per_m_K": 1.4, "conductivity_in_100_nm_grains_W_per_m_K": 1.4, "conductivity_by_axis_within_one_100_nm_grain_W_per_m_K": {"a": 1.3, "b": 1.3, "c": 1.5}, "frequency_below_which_heat_is_carried_in_100_nm_grains_cm-1": {"50%": 112, "90%": 302}, "percent_of_heat_by_the_lowest_three_branches_in_100_nm_grains": 34, "lattice_thermal_diffusivity_mm2_per_s": 0.64, "isochoric_heat_capacity_MJ_per_m3_K": 2.21, "heat_carriers": {"median_free_path_nm": 1.8, "median_speed_km_per_s": 1.7, "median_lifetime_ps": 1.0, "percent_of_heat_capacity_that_carries_half_the_heat": 10}, "frequency_below_which_heat_is_carried_cm-1": {"50%": 110, "90%": 300}, "percent_of_heat_by_frequency_cm-1": {"0 to 50": 15, "50 to 100": 31, "100 to 150": 22, "150 to 200": 7, "200 to 250": 9, "250 to 300": 7, "300 to 350": 3, "350 to 400": 3, "over 400": 4}, "percent_of_heat_by_branch": {"1": 13, "2": 16, "3": 6, "4": 4, "5": 4, "6": 2, "7 to 30": 54}, "modes_that_carry_the_most_heat": [{"branch": 3, "at": "q = (0, 0, 1/5)", "equivalent_wavevectors": 2, "frequency_cm-1": 24, "speed_km_per_s": 5.3, "lifetime_ps": 8.3, "percent_of_heat": 1.2}, {"branch": 1, "at": "q = (1/9, 0, 0)", "equivalent_wavevectors": 6, "frequency_cm-1": 13, "speed_km_per_s": 4.4, "lifetime_ps": 1.3, "percent_of_heat": 0.7}, {"branch": 2, "at": "q = (0, 1/9, 2/5)", "equivalent_wavevectors": 6, "frequency_cm-1": 34, "speed_km_per_s": 2.8, "lifetime_ps": 4.8, "percent_of_heat": 0.6}, {"branch": 1, "at": "q = (0, 1/9, 1/5)", "equivalent_wavevectors": 6, "frequency_cm-1": 23, "speed_km_per_s": 3.9, "lifetime_ps": 1.9, "percent_of_heat": 0.6}, {"branch": 2, "at": "q = (1/9, 0, 0)", "equivalent_wavevectors": 6, "frequency_cm-1": 19, "speed_km_per_s": 4.0, "lifetime_ps": 1.3, "percent_of_heat": 0.5}, {"branch": 1, "at": "q = (1/9, 0, 1/5)", "equivalent_wavevectors": 6, "frequency_cm-1": 20, "speed_km_per_s": 3.7, "lifetime_ps": 1.8, "percent_of_heat": 0.5}, {"branch": 3, "at": "q = (0, 0, 2/5)", "equivalent_wavevectors": 2, "frequency_cm-1": 48, "speed_km_per_s": 5.1, "lifetime_ps": 3.9, "percent_of_heat": 0.5}, {"branch": 4, "at": "q = (1/9, 0, 1/5)", "equivalent_wavevectors": 6, "frequency_cm-1": 44, "speed_km_per_s": 5.1, "lifetime_ps": 0.83, "percent_of_heat": 0.4}], "heat_capacity_weighted_anharmonic_linewidth_percent_of_frequency": 4.3, "cubic_forces_at_classical_thermal_displacements_percent_of_harmonic": 15, "four_phonon_percent_of_heat_carrying_phonons_scattering": 28, "tunnelling_percent_of_conductivity": 25}, "ground_state": {"method": "r²SCAN", "program": "dft", "energy_above_hull_meV_per_atom": 0, "magnetic_order": "none"}, "notes_on_the_results": {"notes": ["Each supercell was also run at half its displacements. The harmonic constants were fitted to the combination of both sets of forces in which the quartic ones cancel.", "The conductivity would be 42% higher without four-phonon scattering, and 4% lower in the relaxation-time approximation.", "The grains' walls are taken to scatter every phonon. The conductivity in grains includes 0.35 W/(m K) of tunnelling, which was calculated again with the walls' scattering added to the modes' widths. The values by axis within one grain include tunnelling.", "Tunnelling isn't calculated again for the mean values without four-phonon scattering and with one isotope of each element, but is held at 0.35 W/(m K).", "By the fitted force constants, the lowest optical mode at Γ is 18 cm⁻¹, with 92% of its kinetic energy on O; and the lowest mode of the waves that double the cell, at q = (0, 1/2, 1), is 57 cm⁻¹, with 59% of its kinetic energy on Ba and 41% on O. Under 40 cm⁻¹ the fit can be off by tens of cm⁻¹, and can hide a weak instability. A mode can be low because its atoms are heavy, so these shares needn't show which atom is held most loosely.", "At 300 K its phonons are strongly damped. Heat then also shifts their frequencies, which is left out, and can change the value by a third or more.", "A separate calculation of its harmonic spectrum, by frozen waves, found no imaginary mode at its own wavevectors."]}, "run_times": {"this_property": ["Drawing of randomly displaced supercells: 2 s on 4 vCPUs (AMD EPYC).", "r²SCAN single point, 14 runs: from 12 s (30 atoms, 2×2×2 k-mesh) to 22 s (40 atoms, 2×2×2 k-mesh) on 4 vCPUs (AMD EPYC), summing to 3.6 min.", "r²SCAN single point, 22 runs (50 atoms): from 7 s to 13 s (both of those: 2×2×2 k-mesh) on 16 vCPUs (AMD EPYC), summing to 3.5 min.", "r²SCAN single point, 252 runs: from 9 s (40 atoms, 2×2×2 k-mesh) to 2.1 min (50 atoms, 9 k-points) on 4 vCPUs (Intel Xeon), summing to 2.5 h.", "r²SCAN DFPT permittivity and Born charges with their ground state (10 atoms, 98 k-points, further k-points of its own for the field's response): 10 s on 16 vCPUs (AMD EPYC).", "phono3py and FourPhonon, phonon Boltzmann transport with three-phonon scattering and randomly sampled four-phonon processes, after a fit of force constants to given forces (10 atoms, 1,215 three-phonon q-points): 5.0 min on 16 vCPUs (Intel Xeon).", "Together these used 13 vCPU-hours."]}}